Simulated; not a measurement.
{"formula": "C8H24MnN2Se10Sn4", "space_group": "I-4", "property": "effective masses", "method": {"name": "r²SCAN+rVV10 without spin–orbit coupling or phonons, as the bare bands' conductivity masses, averaged over each edge's carriers at 300 K", "program": "The DFT code and BoltzTraP2 26.3.1", "known_error": "We have no test on magnets or on bands as narrow as its holes', whose masses depend strongly on the functional, and whose real carriers often hop as small polarons."}, "notes": ["A carrier's mass is the harmonic mean over directions.", "The distance to the next band is the least at one k-point, among the states within 0.1 eV of the edge.", "The masses are averaged over magnetic domains.", "The moments are held in their order, which a real crystal may have lost at 300 K. Another order, even of nearly the same energy, can halve or double a heavy mass.", "The remaining notes are on the crystal's structure and ground state.", "Without a U, the gap in r²SCAN+rVV10 of a compound with moments on an open d shell can be several times too narrow.", "r²SCAN+rVV10 can choose the wrong magnetic order, or give one to a crystal that really has none."], "structure": {"cell": {"a": 9.835, "c": 15.335}, "sites": [["N", "2a", 0, 0, 0], ["N", "2c", 0, 0.5, 0.25], ["H", "8g", 0.0284, 0.149, 0.0961], ["H", "8g", 0.0512, 0.3611, 0.1517], ["H", "8g", 0.0585, 0.7046, 0.2355], ["H", "8g", 0.0699, 0.1353, 0.9028], ["H", "8g", 0.0908, 0.3752, 0.3453], ["H", "8g", 0.095, 0.8087, 0.0143], ["Mn", "2b", 0, 0, 0.5], ["Sn", "8g", 0.0829, 0.3117, 0.6567], ["C", "8g", 0.0361, 0.6182, 0.1934], ["C", "8g", 0.0549, 0.8887, 0.0562], ["Se", "4f", 0, 0.5, 0.5547], ["Se", "8g", 0.1101, 0.7832, 0.7485], ["Se", "8g", 0.1293, 0.8069, 0.4292]], "relaxed_in": "r²SCAN+rVV10", "starting_structure": "a measured one from the Crystallography Open Database"}, "values": {"electron_mass_mₑ": 0.62, "electron_masses_by_direction_mₑ": {"in the ab plane": 0.64, "along c": 0.58}, "electron_density_of_states_mass_mₑ": 0.55, "effective_density_of_conduction_states_at_300_K_per_cm3": 1e+19, "distance_to_the_next_conduction_band_of_its_spin_eV": 0.22, "hole_mass_mₑ": 11, "hole_masses_by_direction_mₑ": {"in the ab plane": 16, "along c": 6.7}, "hole_density_of_states_mass_mₑ": 4.5, "effective_density_of_valence_states_at_300_K_per_cm3": 2.4e+20, "distance_to_the_next_valence_band_of_its_spin_eV": 0.4}, "ground_state": {"method": "r²SCAN+rVV10", "program": "dft", "energy_above_hull_meV_per_atom": 66, "magnetic_order": "antiferromagnetic"}, "notes_on_the_results": {"notes": ["The magnetic cell is twice as large as the crystal's primitive cell. That folds the bands, so the next band can be the same one, brought from another wavevector.", "The remaining notes are on the crystal's structure and ground state.", "The spins lie 9.8 Å or more apart and hardly couple, so they would be paramagnetic at all but the lowest temperatures."]}, "run_times": {"this_property": ["r²SCAN+rVV10 single point with band energies, 5 runs (98 atoms, 32 k-points, spin-polarised): from 2.0 min (bands at 14 k-points) to 28 min (bands at 320 k-points) on 16 vCPUs (AMD EPYC), summing to 71 min.", "BoltzTraP2, band interpolation and Boltzmann transport (98 atoms, 10 bands, 197 irreducible k-points): 2 s on 4 vCPUs (Intel Xeon).", "Together these used 19 vCPU-hours."]}}